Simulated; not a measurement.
{"formula": "PbGeI4", "space_group": "C2/m", "property": "spin–orbit splittings at the band edges", "method": {"name": "r²SCAN with spin–orbit coupling", "program": "dft", "known_error": "In our tests on 11 semiconductors with no atom heavier than tellurium, r²SCAN's split-off energies were typically 5% under the measured ones (in Carrier and Wei, arXiv:cond-mat/0403409), while its gaps are usually too narrow, and its spin splittings have had only one test against measurement (Sakano et al., arXiv:1205.3005)."}, "notes": ["The bands, and so the gap, were made self-consistent with spin–orbit coupling, with no atom moved.", "The crystal has an inversion, which with time reversal keeps every level twofold, so no band's spins are split.", "Coordinates of k are in the reciprocal axes of the conventional cell.", "The remaining notes are on the crystal's structure and ground state.", "Without spin–orbit coupling, the gap in r²SCAN+rVV10 of a halide of Tl or Pb is typically about 10% too narrow.", "With spin–orbit coupling a gap in r²SCAN+rVV10 is usually too narrow, so it needn't be nearer the real one than the gap without."], "values": {"r²SCAN_gap_without_the_coupling_eV": 2.37, "r²SCAN_gap_with_the_coupling_eV": 1.91, "valence_top_at": "zone-boundary point k = (1, 0, 0)", "conduction_bottom_at": "zone-boundary point k = (1, 0, 0)", "valence_spin_splitting_meV": 0, "valence_spin_splitting_coefficient_α_eV_Å": 0, "conduction_spin_splitting_meV": 0, "conduction_spin_splitting_coefficient_α_eV_Å": 0}, "structure": {"cell": {"a": 14.219, "b": 4.362, "c": 7.69, "beta": 100.65}, "sites": [["Pb", "2a", 0, 0, 0], ["Ge", "2d", 0, 0.5, 0.5], ["I", "4i", 0.1258, 0, 0.3931], ["I", "4i", 0.367, 0, 0.1438]], "relaxed_in": "r²SCAN+rVV10", "starting_structure": "a calculated one from the Alexandria database"}, "ground_state": {"method": "r²SCAN+rVV10", "program": "dft", "energy_above_hull_meV_per_atom": 11, "magnetic_order": "none"}, "notes_on_the_results": {"notes": ["Without the coupling, the conduction edge at the zone-boundary point k = (1, 0, 0) has three levels within 689 meV. With it, the second pair of levels there lies 651 meV higher than the first, and the third 1.02 eV higher. The closest fit to one threefold level has a split-off energy of 657 meV. That doesn't count as a value, since levels so far apart may be unrelated, and fit by chance.", "Without the coupling, the valence edge isn't a threefold level that lies clear of the other bands, so it gets no split-off energy."]}, "run_times": {"this_property": ["r²SCAN single point, 2 runs (6 atoms): 10 s (48 k-points) and 23 s (200 k-points) on 4 vCPUs (Intel Xeon).", "r²SCAN single point with band energies, 3 runs (6 atoms, 48 k-points): from 13 s (bands at 15 k-points) to 33 s (bands at 97 k-points) on 4 vCPUs (Intel Xeon), summing to 65 s.", "r²SCAN+SOC single point with band energies (6 atoms, 48 k-points, with a search for the band edges over many further k-points): 11 s on 16 vCPUs (Intel Xeon).", "Together these used 9.5 vCPU-minutes."]}}